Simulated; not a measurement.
{"series": "Ions by the loss of Me from Hf(MeCp)ₙMe, in the gas", "what_changes": "the number of MeCp ligands, n", "about": "These values are gathered from the members' own records, and the series may have further members that aren't given here. A pair of members is compared in the methods that have both. The methods disagree on it if two put it in opposite orders, each by more than any stated margin, and it's otherwise too close to tell if one is within that margin. Signs are counted likewise. A percentage is null where the mean size is within the margin. Agreement between methods doesn't show that they're right.", "quantities": [{"quantity": "the threshold at 0 K of dissociative attachment, with the electron on what is lost, in eV", "methods_and_checks": ["A threshold is the least energy that an electron has to bring for the parts at rest, with no barrier or resonance calculated, and a negative one means that the step gives out energy. Single points in PySCF, in a triple-zeta basis with diffuse functions (quadruple zeta for CCSD(T)), on ωB97X-D3(BJ) structures, with a shared spin–orbit shift and, unless the value is vertical, zero-point energy. A member may never have been made. Each ion has the lowest form that any start reached. Other isomers weren't searched for, and may lie lower. Thresholds of attachment aren't checked against measurements."], "members": [{"member": "e⁻ + HfMe → Hf + CH3⁻", "note": "One determinant may give only part of the spin–orbit lowering of the free Hf, so thresholds that produce it may be too high.", "ωB97M-V": 2.92, "PBE0-D3(BJ)": 3.03, "r²SCAN-D4": 3.02, "B2GP-PLYP-D3(BJ)": 2.98, "CCSD(T)": 2.91}, {"member": "e⁻ + Hf(MeCp)Me → Hf(MeCp) + CH3⁻", "note": "In ωB97M-V, Hf(MeCp)Me is a mixture of spins (⟨S²⟩ is 0.40, against 0.00 for a pure singlet), and no energy is corrected for that. In the reference determinant of CCSD(T), Hf(MeCp) is a mixture of spins (⟨S²⟩ is 0.96, against 0.75 for a pure doublet), which makes CCSD(T) and B2GP-PLYP-D3(BJ) less sure.", "ωB97M-V": 3.08, "PBE0-D3(BJ)": 3.13, "r²SCAN-D4": 3.11, "B2GP-PLYP-D3(BJ)": 3.13, "CCSD(T)": 2.88}, {"member": "e⁻ + Hf(MeCp)2Me → Hf(MeCp)2 + CH3⁻", "note": "The singlet of Hf(MeCp)2 lies too close to its triplet to be sure of its spin.", "ωB97M-V": 3.32, "PBE0-D3(BJ)": 3.24, "r²SCAN-D4": 3.19, "B2GP-PLYP-D3(BJ)": 3.32}], "agreement": {"margin": 0.05, "all methods": {"on_each_member's_sign": {"agree": 3, "disagree": 0}, "on_each_pair's_order": {"agree": 2, "disagree": 0, "too_close_to_tell": 1}}, "PBE0-D3(BJ) against ωB97M-V": {"on_each_member's_sign": {"agree": 3, "disagree": 0}, "on_each_pair's_order": {"agree": 3, "disagree": 0}, "mean_difference": 0.0267, "mean_absolute_difference_as_percent_of_the_mean_size": 2.6, "mean_absolute_difference_in_changes_between_members_as_percent_of_their_mean_size": 47.5}, "r²SCAN-D4 against ωB97M-V": {"on_each_member's_sign": {"agree": 3, "disagree": 0}, "on_each_pair's_order": {"agree": 3, "disagree": 0}, "mean_difference": 0.0, "mean_absolute_difference_as_percent_of_the_mean_size": 2.8, "mean_absolute_difference_in_changes_between_members_as_percent_of_their_mean_size": 57.5}, "B2GP-PLYP-D3(BJ) against ωB97M-V": {"on_each_member's_sign": {"agree": 3, "disagree": 0}, "on_each_pair's_order": {"agree": 3, "disagree": 0}, "mean_difference": 0.0367, "mean_absolute_difference_as_percent_of_the_mean_size": 1.2, "mean_absolute_difference_in_changes_between_members_as_percent_of_their_mean_size": 15.0}, "CCSD(T) against ωB97M-V": {"on_each_member's_sign": {"agree": 2, "disagree": 0}, "on_each_pair's_order": {"agree": 0, "disagree": 0, "too_close_to_tell": 1}, "mean_difference": -0.105, "mean_absolute_difference_as_percent_of_the_mean_size": 3.5, "mean_absolute_difference_in_changes_between_members_as_percent_of_their_mean_size": 118.8}}}, {"quantity": "the threshold at 0 K of dissociative ionisation, in eV", "methods_and_checks": ["A threshold is the least energy that an electron has to bring for the parts at rest, with no barrier or resonance calculated, and a negative one means that the step gives out energy. Single points in PySCF, in a triple-zeta basis with diffuse functions (quadruple zeta for CCSD(T)), on ωB97X-D3(BJ) structures, with a shared spin–orbit shift and, unless the value is vertical, zero-point energy. A member may never have been made. Each ion has the lowest form that any start reached. Other isomers weren't searched for, and may lie lower. The check that follows covers only the members that are marked as within it. On 16 measured thresholds of dissociative ionisation (of halomethanes, three hydrides and three carbonyls), ωB97M-V is off by a mean of 0.25 eV (2.1%), which passes the limit of 3% that was set beforehand, as do its trends."], "members": [{"member": "e⁻ + HfMe → Hf⁺ + CH3 + 2 e⁻", "note": "In ωB97M-V, Hf⁺ is a mixture of spins (⟨S²⟩ is 0.91, against 0.75 for a pure doublet), and no energy is corrected for that. One determinant may give only part of the spin–orbit lowering of the free Hf⁺, so thresholds that produce it may be too high.", "ωB97M-V": 9.43, "PBE0-D3(BJ)": 9.53, "r²SCAN-D4": 9.44, "B2GP-PLYP-D3(BJ)": 9.43, "CCSD(T)": 9.4}, {"member": "e⁻ + Hf(MeCp)Me → Hf(MeCp)⁺ + CH3 + 2 e⁻", "note": "The methods disagree on the spin of Hf(MeCp)⁺: the triplet is lower in PBE0-D3(BJ) and r²SCAN-D4, by up to 0.07 eV. The relaxed Hf(MeCp)⁺ is taken as the singlet in every method. In ωB97M-V, Hf(MeCp)Me is a mixture of spins (⟨S²⟩ is 0.40, against 0.00 for a pure singlet), and no energy is corrected for that. Its own record has more doubts.", "ωB97M-V": 9.0, "PBE0-D3(BJ)": 8.85, "r²SCAN-D4": 8.77, "B2GP-PLYP-D3(BJ)": 8.91, "CCSD(T)": 9.0}, {"member": "e⁻ + Hf(MeCp)2Me → Hf(MeCp)2⁺ + CH3 + 2 e⁻", "ωB97M-V": 8.42, "PBE0-D3(BJ)": 8.29, "r²SCAN-D4": 8.27, "B2GP-PLYP-D3(BJ)": 8.39}], "agreement": {"margin": 0.05, "all methods": {"on_each_member's_sign": {"agree": 3, "disagree": 0}, "on_each_pair's_order": {"agree": 3, "disagree": 0}}, "PBE0-D3(BJ) against ωB97M-V": {"on_each_member's_sign": {"agree": 3, "disagree": 0}, "on_each_pair's_order": {"agree": 3, "disagree": 0}, "mean_difference": -0.06, "mean_absolute_difference_as_percent_of_the_mean_size": 1.4, "mean_absolute_difference_in_changes_between_members_as_percent_of_their_mean_size": 24.8}, "r²SCAN-D4 against ωB97M-V": {"on_each_member's_sign": {"agree": 3, "disagree": 0}, "on_each_pair's_order": {"agree": 3, "disagree": 0}, "mean_difference": -0.123, "mean_absolute_difference_as_percent_of_the_mean_size": 1.5, "mean_absolute_difference_in_changes_between_members_as_percent_of_their_mean_size": 23.8}, "B2GP-PLYP-D3(BJ) against ωB97M-V": {"on_each_member's_sign": {"agree": 3, "disagree": 0}, "on_each_pair's_order": {"agree": 3, "disagree": 0}, "mean_difference": -0.04, "mean_absolute_difference_as_percent_of_the_mean_size": 0.4, "mean_absolute_difference_in_changes_between_members_as_percent_of_their_mean_size": 8.9}, "CCSD(T) against ωB97M-V": {"on_each_member's_sign": {"agree": 2, "disagree": 0}, "on_each_pair's_order": {"agree": 1, "disagree": 0}, "mean_difference": -0.015, "mean_absolute_difference_as_percent_of_the_mean_size": 0.2, "mean_absolute_difference_in_changes_between_members_as_percent_of_their_mean_size": 7.0}}}, {"quantity": "the threshold at 0 K of dissociative attachment, with the electron on what remains, in eV", "methods_and_checks": ["A threshold is the least energy that an electron has to bring for the parts at rest, with no barrier or resonance calculated, and a negative one means that the step gives out energy. Single points in PySCF, in a triple-zeta basis with diffuse functions (quadruple zeta for CCSD(T)), on ωB97X-D3(BJ) structures, with a shared spin–orbit shift and, unless the value is vertical, zero-point energy. A member may never have been made. Each ion has the lowest form that any start reached. Other isomers weren't searched for, and may lie lower. Thresholds of attachment aren't checked against measurements."], "members": [{"member": "e⁻ + Hf(MeCp)Me → Hf(MeCp)⁻ + CH3", "note": "ωB97M-V is 0.37 eV from CCSD(T) for this value, so the main value is unsure. In ωB97M-V, Hf(MeCp)Me is a mixture of spins (⟨S²⟩ is 0.40, against 0.00 for a pure singlet), and no energy is corrected for that. Its own record has more doubts.", "ωB97M-V": 2.93, "PBE0-D3(BJ)": 2.59, "r²SCAN-D4": 2.47, "B2GP-PLYP-D3(BJ)": 2.81, "CCSD(T)": 2.56}, {"member": "e⁻ + Hf(MeCp)2Me → Hf(MeCp)2⁻ + CH3", "ωB97M-V": 3.27, "PBE0-D3(BJ)": 2.87, "r²SCAN-D4": 2.69, "B2GP-PLYP-D3(BJ)": 3.07}], "agreement": {"margin": 0.05, "all methods": {"on_each_member's_sign": {"agree": 2, "disagree": 0}, "on_each_pair's_order": {"agree": 1, "disagree": 0}}, "PBE0-D3(BJ) against ωB97M-V": {"on_each_member's_sign": {"agree": 2, "disagree": 0}, "on_each_pair's_order": {"agree": 1, "disagree": 0}, "mean_difference": -0.37, "mean_absolute_difference_as_percent_of_the_mean_size": 11.9, "mean_absolute_difference_in_changes_between_members_as_percent_of_their_mean_size": 17.6}, "r²SCAN-D4 against ωB97M-V": {"on_each_member's_sign": {"agree": 2, "disagree": 0}, "on_each_pair's_order": {"agree": 1, "disagree": 0}, "mean_difference": -0.52, "mean_absolute_difference_as_percent_of_the_mean_size": 16.8, "mean_absolute_difference_in_changes_between_members_as_percent_of_their_mean_size": 35.3}, "B2GP-PLYP-D3(BJ) against ωB97M-V": {"on_each_member's_sign": {"agree": 2, "disagree": 0}, "on_each_pair's_order": {"agree": 1, "disagree": 0}, "mean_difference": -0.16, "mean_absolute_difference_as_percent_of_the_mean_size": 5.2, "mean_absolute_difference_in_changes_between_members_as_percent_of_their_mean_size": 23.5}}}]}